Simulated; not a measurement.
{"formula": "NiGe", "space_group": "Pnma", "property": "relaxed structure and formation energy", "method": {"name": "r²SCAN", "program": "dft", "known_error": "On alloys and other crystals with few anions or none in our tests, it missed measured formation enthalpies by 0.05 eV per atom and volumes by 1.5% on average."}, "notes": ["A learned potential took the relaxation's first steps, and DFT finished it. No distortion of lower symmetry was looked for, except any that an order of spins or orbitals brings, so the crystal may be unstable against one.", "The hull is built from a list of measured and predicted phases of these elements, in the same method. Most of those were relaxed by a learned potential and then loosely by DFT, which in a few left the potential's cell as it was.", "In our tests the cohesive energies of 22 transition metals missed by 0.4 eV per atom on average, and a compound carries its elements' errors in proportion.", "The states at the Fermi level are averaged over about 0.1 eV.", "The formation energy is relative to ferromagnetic fcc Ni and diamond Ge."], "structure": {"cell": {"a": 5.295, "b": 3.464, "c": 5.794}, "sites": [["Ni", "4c", 0.0053, 0.25, 0.1925], ["Ge", "4c", 0.1904, 0.25, 0.5869]], "relaxed_in": "r²SCAN", "before_relaxation": {"source": "a measured one from the Crystallography Open Database", "space_group": "Pnma", "cell": {"a": 5.381, "b": 3.428, "c": 5.811}, "sites": [["Ni", "4c", 0.005, 0.25, 0.19], ["Ge", "4c", 0.188, 0.25, 0.583]]}}, "values": {"formation_energy_eV_per_atom": -0.263, "energy_above_hull_meV_per_atom": 0, "cohesive_energy_eV_per_atom": 4.53, "band_gap_eV": 0.0, "states_at_fermi_level_per_eV_per_atom": 0.28, "unenhanced_sommerfeld_coefficient_mJ_per_K2_per_mol_of_atoms": 0.67, "density_g_per_cm3": 8.21, "volume_Å3_per_atom": 13.28, "magnetic_order": "none", "dimensions_of_bonding": 3, "is_polar": false, "nearest_neighbours_Å": {"Ni–Ge": 2.32}, "neighbours": {"Ni": "6 Ge at 2.32 to 2.49 Å and 4 Ni (2 at 2.73 and 2 at 2.82 Å)", "Ge": "6 Ni at 2.32 to 2.49 Å and 2 Ge at 2.84 Å"}, "lowest_mixture_of_other_formulas": [{"formula": "Ni3Ge2", "space_group": "Pnma", "share_of_atoms": 0.833, "formation_energy_eV_per_atom": -0.271, "structure_is_by_analogy": true}, {"formula": "Ge", "share_of_atoms": 0.167}], "energy_above_that_mixture_meV_per_atom": -38}, "measured": ["Measured at an unlisted temperature: a = 5.381 Å, b = 3.428 Å and c = 5.811 Å (Wyckoff, Crystal Structures, volume 1, 1963; COD 9008935). The relaxed volume is 0.9% smaller. In the measured cell, the relaxed fractional coordinates put every atom within 0.03 Å of its measured place.", "Measured: volume 13.40 Å³/atom (diffraction)."], "notes_on_the_results": {"notes": ["Another structure of this formula, one built by analogy with a form of NiSn, in space group P6_3/mmc, lies 27 meV per atom above the crystal.", "The relaxed crystal is itself among the listed phases, one from the Materials Project, and the Materials Project or the COD lists a sample in its space group.", "No lower state came from starting with parallel spins."]}, "run_times": {"relaxation_and_ground_state": ["r²SCAN single point, 5 runs (8 atoms): from 6 s (320 k-points, light settings) to 35 s (320 k-points, spin-polarised, light settings) on 4 vCPUs (AMD EPYC), summing to 90 s.", "r²SCAN relaxation (8 atoms, 350 k-points, 7 steps): 53 s on 16 vCPUs (Intel Xeon).", "r²SCAN single point with band energies (8 atoms, 400 k-points, bands at 345 k-points): 10 s on 16 vCPUs (AMD EPYC).", "Together these used 23 vCPU-minutes."]}}